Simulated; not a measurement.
{"material": "amorphous As₅₀Sn₁₅Sb₅Se₃₀", "nominal_atomic_percent": {"As": 50.0, "Sb": 5.0, "Se": 30.0, "Sn": 15.0}, "how_its_cells_were_made": "A learned potential (a NEP) cooled 6 melts of about 100 atoms (starting temperature 1200 K) at 0.7 K/ps, under 0.3 GPa, and another, PET-MAD, annealed them. VASP, in r²SCAN+rVV10 without spin, then relaxed each glass's atoms and volume at 0 K. The melts were cooled under a load, which was chosen to bring six trial glasses near their measured densities. So fast a quench leaves more disorder than a real glass has, and the composition may really crystallise or unmix.", "cell": "Number 5 of 6. One cell's values scatter about the glass's.", "atoms_in_the_cell": {"As": 49, "Sb": 5, "Se": 29, "Sn": 15}, "structure": {"method": "A learned potential's quench, last relaxed in r²SCAN+rVV10 by our DFT code.", "cubic_cell_side_angstrom": 13.868, "positions_angstrom": {"As": [[3.01, 6.9, 9.77], [10.22, 5.66, 8.83], [6.89, 6.94, 8.16], [7.97, 5.42, 9.83], [0.33, 10.07, 13.47], [12.99, 13.06, 13.65], [8.57, 1.83, 10.71], [0.32, 6.3, 8.45], [2.38, 1.26, 13.28], [10.54, 1.39, 5.8], [0.39, 4.24, 1.07], [0.74, 3.03, 12.74], [5.68, 0.46, 10.08], [11.34, 6.55, 10.87], [6.22, 1.33, 6.46], [10.67, 9.73, 9.05], [5.49, 1.58, 0.56], [1.38, 13.31, 0.8], [12.24, 10.08, 5.88], [7.93, 3.21, 8.7], [8.89, 8.59, 5.66], [12.58, 2.77, 6.3], [7.12, 2.28, 2.29], [11.44, 3.53, 9.33], [7.34, 12.9, 8.94], [11.4, 1.19, 1.77], [8.0, 10.24, 7.32], [9.53, 0.23, 9.1], [3.34, 2.52, 1.35], [11.39, 13.79, 3.87], [0.42, 10.85, 8.65], [13.22, 5.01, 10.33], [5.57, 2.44, 8.56], [5.28, 8.08, 9.65], [5.63, 10.78, 6.72], [12.0, 11.54, 7.92], [13.05, 11.42, 11.8], [10.98, 8.28, 7.01], [1.02, 12.44, 10.48], [10.52, 3.08, 11.58], [13.64, 2.97, 4.12], [10.18, 10.46, 4.49], [11.88, 4.92, 0.59], [5.57, 5.2, 7.0], [2.42, 11.35, 13.52], [11.97, 7.73, 3.46], [13.79, 0.49, 3.8], [12.08, 7.28, 1.03], [8.99, 12.11, 5.95]], "Sb": [[9.66, 7.93, 13.76], [6.16, 10.01, 4.19], [3.07, 9.68, 1.7], [3.21, 6.25, 6.23], [0.11, 0.23, 6.49]], "Se": [[12.5, 8.55, 10.17], [7.87, 8.56, 1.66], [1.45, 4.39, 7.55], [9.3, 2.99, 4.65], [7.31, 12.54, 4.3], [6.01, 6.68, 12.44], [4.69, 11.46, 2.61], [1.6, 11.75, 6.75], [4.22, 9.05, 7.65], [0.1, 6.6, 4.27], [3.92, 8.17, 4.3], [3.24, 4.52, 4.17], [2.59, 8.63, 11.36], [2.32, 1.61, 6.46], [9.45, 0.68, 0.52], [10.53, 10.34, 13.39], [13.64, 0.59, 9.82], [10.52, 6.0, 4.23], [7.72, 4.54, 1.82], [3.85, 13.22, 8.99], [6.83, 12.34, 13.39], [6.03, 2.98, 12.53], [6.73, 5.34, 4.92], [1.64, 6.29, 0.83], [3.59, 0.89, 3.11], [3.04, 4.86, 10.96], [7.8, 9.18, 11.36], [10.42, 12.66, 10.83], [1.0, 10.4, 3.16]], "Sn": [[7.98, 4.84, 13.03], [2.48, 2.05, 9.18], [5.32, 2.71, 4.32], [11.26, 3.62, 2.93], [12.4, 10.88, 1.59], [6.08, 9.28, 13.54], [4.22, 5.01, 13.42], [1.24, 9.03, 5.43], [8.03, 11.71, 11.23], [5.05, 6.14, 2.83], [8.87, 11.97, 1.31], [4.17, 13.41, 6.24], [12.34, 5.68, 6.36], [12.56, 1.41, 12.18], [0.5, 7.43, 12.52]]}}, "density": {"method": "The volume that VASP's r²SCAN+rVV10 gave after the learned potential's quench.", "known_error": "It was about 4% under the measured density in 32 chalcogenide glasses and films.", "g_per_cm3": 5.2}, "thermal_conductivity": {"method": "Calculated by the harmonic theory of Allen and Feldman, in r²SCAN+rVV10 without spin, by our plane-wave PAW DFT code. That relaxed the cell's atoms again at its volume, to 0.003 eV/Å, and found its force constants by perturbation theory, at 300 eV and Γ. They were interpolated to 4×4×4 wavevectors. The long-ranged forces of the Born charges are left out in this cell, where the filled and empty levels at that k-point, which may be a defect's, lie within 0.5 eV, and the levels there are smeared by 0.05 eV. A mode's diffusivity sums its couplings to the others by the heat flux, and we gave that sum's delta function a Gaussian's standard deviation of 0.41 meV, which is four spacings of the lower half of the modes. The modes have Bose–Einstein statistics, and the structure is frozen at every temperature. Anharmonicity, the long free paths of sound waves, any electrons' heat and a film's interfaces are left out.", "known_error": "It usually reads low, and it failed its check on changes. For about 35 chalcogenide glasses and films at room temperature, it gave a median of about 0.75 of the measured value, and 0.6 to 1.15 for eight in ten. Most bulk selenides read about 0.7, as did Ge₂Sb₂Te₅, the best-measured film, while one laboratory's films and two Te-rich glasses mostly read high. It followed the changes among bulk Ge–Ga–Se glasses, but among like tellurides it did worse than assuming none. Other temperatures are unchecked, and many such glasses soften or crystallise below 600 K.", "at_300_k_w_per_m_k": 0.18, "along_x_y_and_z_at_300_k_w_per_m_k": [0.185, 0.199, 0.157], "by_temperature_w_per_m_k": {"100 K": 0.165, "150 K": 0.174, "200 K": 0.177, "250 K": 0.179, "300 K": 0.18, "400 K": 0.181, "500 K": 0.182, "600 K": 0.182}}, "run_times": ["r²SCAN+rVV10 relaxation, perturbation theory and Allen–Feldman sums in our DFT code (98 atoms): 849 s on 16 vCPUs (AMD EPYC)."]}